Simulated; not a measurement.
{"formula": "CdZn3O4", "space_group": "Pmn2_1", "property": "band gap under pressure", "method": {"name": "r²SCAN, from cells of slightly less and more volume with the shape and atoms relaxed, at 0 K", "program": "dft", "known_error": "In our tests of r²SCAN on nine mostly stiff crystals without moments, the gap's dE/d ln V was on average 1.0 eV from the measured one and its dE/dP 7 meV per GPa, though a soft crystal's error per GPa can be many times that."}, "notes": ["The remaining notes are on the crystal's structure and ground state.", "The gap of an oxide of Zn, Cd, In or tetravalent Sn in r²SCAN is often half the real one."], "caution": "Some of these results are doubtful; see the notes after them.", "values": {"gap_slope_with_pressure_meV_per_GPa": 4.8, "gap_slope_with_log_volume_eV": -0.66, "least_direct_gap_slope_with_log_volume_eV": -0.66, "hydrostatic_bulk_modulus_GPa": 138}, "structure": {"cell": {"a": 6.657, "b": 5.757, "c": 5.338}, "sites": [["Cd", "2a", 0, 0.1637, 0], ["Zn", "2a", 0, 0.8226, 0.4986], ["Zn", "4b", 0.2486, 0.3361, 0.5005], ["O", "2a", 0, 0.1585, 0.583], ["O", "2a", 0, 0.8025, 0.129], ["O", "4b", 0.2325, 0.6545, 0.6319]], "relaxed_in": "r²SCAN", "starting_structure": "a calculated one from the Alexandria database"}, "ground_state": {"method": "r²SCAN", "program": "dft", "energy_above_hull_meV_per_atom": 25, "band_gap_eV": 0.79, "magnetic_order": "none"}, "notes_on_the_results": {"notes": ["With 2% less and more volume (steps of 0.02 in ln V), and the shape and atoms relaxed, the pressure changes by +2.88 and −2.63 GPa, which is a bulk modulus of 138 GPa. Each 1% of volume changes a by 0.32%, b by 0.33% and c by 0.35%.", "The r²SCAN gap changes by +13 meV when squeezed and by −14 meV when stretched, so dE/d ln V is −0.66 eV and dE/dP is 4.8 meV per GPa.", "The gap stays direct, so the least direct gap has nearly the same slope.", "A slope of under 1 eV in the volume is within the method's error, so even its sign is unsure.", "The remaining notes are on the crystal's structure and ground state.", "Learned potentials relaxed some other structures of this formula and put them higher, and DFT didn't calculate them, so one may still be lower."]}, "run_times": {"this_property": ["r²SCAN relaxation in a fixed cell, 6 runs (16 atoms, 200 k-points): from 11 s (1 step) to 22 s (4 steps) on 16 vCPUs (AMD EPYC), summing to 1.8 min.", "r²SCAN single point with band energies, 3 runs (16 atoms, 120 k-points, bands at 42 k-points): 28 to 29 s each on 4 vCPUs (AMD EPYC), summing to 85 s.", "Together these used 34 vCPU-minutes."]}}